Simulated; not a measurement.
{"formula": "C17H14BrNO4", "space_group": "P-1", "property": "orbital make-up of the electronic states", "method": {"name": "r²SCAN+rVV10, with Löwdin's projections of the states", "program": "our DFT code", "known_error": "In our tests on 61 crystals, our DFT code and VASP agreed within 0.05 eV on a centre and 1 point on a share nine times in ten, but another choice of orbitals often changes a share by 10 to 60% of itself, and typically moves a centre by 0.1 eV, or by 0.3 for an early metal's d and 0.7 for a metal's p."}, "notes": ["Our DFT code projects the states on free atoms' orbitals, made orthogonal by Löwdin's method, and our own script averages over energy, so counts and shares are approximate.", "A shell's centre is the mean energy of the middle 80% of its filled states, over all its element's atoms, and its marks are the means around their 10% and 90% points. Its count includes its share of the bonds, so a formally empty shell has one too.", "Energies are from the valence-band top, and states are counted down to −12 eV. A shell may have gaps between its marks, so its centre is a mean and needn't be a level. Weight in a distant band can pull a mark far out, and the centre too.", "The shares of the highest filled and the lowest empty state are means over any states that are degenerate with them. Those within 0.3 eV can differ, since a flatter band nearby can outweigh that state.", "The rest of the states lies in shells that aren't named, such as most elements' outer s, or in no orbital, as between the atoms.", "These states are calculated without spin–orbit coupling, which would split Br 4p.", "The remaining notes are on the crystal's structure and ground state.", "In a crystal of molecules, the gap in r²SCAN+rVV10 was typically 35 to 45% narrower than by G₀W₀ in our tests."], "caution": "Some of these results are doubtful; see the notes after them.", "structure": {"cell": {"a": 8.598, "b": 8.959, "c": 10.292, "alpha": 91.28, "beta": 95.74, "gamma": 114.53}, "sites": [["C", "2i", 0.0233, 0.4851, 0.2258], ["C", "2i", 0.04, 0.5803, 0.3388], ["C", "2i", 0.0541, 0.9318, 0.8524], ["C", "2i", 0.1012, 0.0481, 0.7606], ["C", "2i", 0.1658, 0.5282, 0.1573], ["C", "2i", 0.1704, 0.9479, 0.9613], ["C", "2i", 0.197, 0.7142, 0.3811], ["C", "2i", 0.2734, 0.343, 0.4523], ["C", "2i", 0.2637, 0.1802, 0.7765], ["C", "2i", 0.3059, 0.3042, 0.6776], ["C", "2i", 0.3256, 0.6623, 0.2013], ["C", "2i", 0.3315, 0.0823, 0.9808], ["C", "2i", 0.3437, 0.5575, 0.0056], ["C", "2i", 0.3413, 0.7571, 0.3163], ["C", "2i", 0.3831, 0.1986, 0.8874], ["C", "2i", 0.4383, 0.6777, 0.1035], ["C", "2i", 0.4152, 0.1636, 0.2046], ["H", "2i", 0.0119, 0.0383, 0.6752], ["H", "2i", 0.0682, 0.449, 0.6059], ["H", "2i", 0.0712, 0.1715, 0.1585], ["H", "2i", 0.0981, 0.6179, 0.8082], ["H", "2i", 0.0871, 0.3715, 0.9837], ["H", "2i", 0.1765, 0.2775, 0.3704], ["H", "2i", 0.2306, 0.8452, 0.1061], ["H", "2i", 0.2669, 0.4585, 0.4788], ["H", "2i", 0.2965, 0.0823, 0.2427], ["H", "2i", 0.4023, 0.3688, 0.4282], ["H", "2i", 0.3796, 0.5273, 0.9143], ["H", "2i", 0.4105, 0.2807, 0.1839], ["H", "2i", 0.4604, 0.8619, 0.3519], ["H", "2i", 0.4747, 0.8145, 0.7232], ["O", "2i", 0.1279, 0.8301, 0.048], ["O", "2i", 0.2337, 0.2351, 0.5573], ["O", "2i", 0.3927, 0.4512, 0.7004], ["O", "2i", 0.4408, 0.0872, 0.089], ["N", "2i", 0.1827, 0.4662, 0.0393], ["Br", "2i", 0.209, 0.8453, 0.5334]], "relaxed_in": "r²SCAN+rVV10", "starting_structure": "a measured one from the Crystallography Open Database"}, "values": {"filled_shells": {"C 2p": {"electrons_per_atom": 2.7, "centre_eV": -5.34, "lower_mark_eV": -9.7, "upper_mark_eV": -1.1}, "H 1s": {"electrons_per_atom": 0.6, "centre_eV": -6.17, "lower_mark_eV": -10.2, "upper_mark_eV": -3.2}, "O 2p": {"electrons_per_atom": 4.4, "centre_eV": -4.68, "lower_mark_eV": -8.7, "upper_mark_eV": -1.5}, "N 2p": {"electrons_per_atom": 3.6, "centre_eV": -6.22, "lower_mark_eV": -10.5, "upper_mark_eV": -1.1}, "Br 4p": {"electrons_per_atom": 5.0, "centre_eV": -2.68, "lower_mark_eV": -5.6, "upper_mark_eV": -1.2}}, "shares_within_0.3_eV_of_the_valence_band_top_percent": {"C 2p": 78, "N 2p": 16, "Br 4p": 3, "O 2p": 2, "the rest": 1}, "shares_within_0.3_eV_of_the_conduction_band_bottom_percent": {"C 2p": 78, "O 2p": 14, "N 2p": 1, "H 1s": 1, "the rest": 5}, "shares_of_the_highest_filled_state_percent": {"C 2p": 83, "N 2p": 12, "O 2p": 2, "Br 4p": 1, "the rest": 1}, "shares_of_the_lowest_empty_state_percent": {"C 2p": 75, "O 2p": 16, "H 1s": 1, "N 2p": 1, "the rest": 6}}, "ground_state": {"method": "r²SCAN+rVV10", "program": "our DFT code", "energy_above_hull_meV_per_atom": 262, "magnetic_order": "none"}, "notes_on_the_results": {"notes": ["What a shell has below the lowest energy that is counted, as in the 2s bands of N, O and F, is left out, so its count can be short. That limit may run through a band here, so the marks and centres of H 1s and N 2p may depend on it.", "The remaining notes are on the crystal's structure and ground state.", "Its volume ends 8% smaller than in the measured structure from which it began. The calculation leaves out thermal and zero-point expansion."]}, "run_times": {"this_property": ["Our DFT code, r²SCAN+rVV10 single point with density of states (74 atoms, 36 k-points, 294-point k-mesh for the density of states): 5.0 min on 16 vCPUs (Intel Xeon)."]}}